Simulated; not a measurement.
{"formula": "CaPbHgO4", "space_group": "P2/m", "property": "refractive index and optical absorption", "method": {"name": "r²SCAN by independent particles, moved to HSE06's gap, without excitons, local fields, phonons or spin–orbit coupling", "program": "dft", "known_error": "In our tests on 54 crystals with direct gaps over 1.2 eV, it missed the refractive index measured below the gap by 3% on average, while Abbe numbers were about a quarter too high, and absorption near the edge was often only half the measured."}, "notes": ["If p, d or f levels of Pb and Hg form a band edge, spin–orbit coupling mixes them, which can brighten a weak or forbidden transition, though not one that parity forbids.", "The onsets share the error of HSE06's gap. In our tests on 150 semiconductors to which it gave 1 to 4 eV, HSE06 missed the measured gap by 0.3 eV on average, and was up to about 1 eV too narrow in ionic ones."], "caution": "Some of these results are doubtful; see the notes after them.", "values": {"refractive_index_at_long_wavelengths": 2.29, "electronic_permittivity": 5.26, "refractive_index_at_589_nm": 2.57, "refractive_index_at_589_nm_by_polarisation": {"along b": 2.51, "at 29° from a": 2.51, "at 29° from c": 2.68}, "birefringence_at_long_wavelengths": 0.055, "birefringence_at_589_nm": 0.176, "abbe_number": null, "onset_of_direct_absorption_at_1_per_μm_eV": 2.14, "onset_above_band_gap_eV": 0.72, "onset_of_direct_absorption_at_10_per_μm_eV": 2.68, "direct_absorption_at_589_nm_per_μm": 0.65, "efficiency_of_an_ideal_solar_cell_0.5_μm_thick_by_direct_absorption_percent": 13.3}, "structure": {"cell": {"a": 5.778, "b": 3.385, "c": 10.013, "beta": 90.55}, "sites": [["Ca", "2m", 0.0643, 0, 0.6817], ["Pb", "1b", 0, 0.5, 0], ["Pb", "1h", 0.5, 0.5, 0.5], ["Hg", "2m", 0.437, 0, 0.1775], ["O", "2m", 0.2291, 0, 0.9465], ["O", "2m", 0.2553, 0, 0.4617], ["O", "2n", 0.1431, 0.5, 0.1981], ["O", "2n", 0.3521, 0.5, 0.6963]], "relaxed_in": "r²SCAN", "starting_structure": "a calculated one, made by putting other elements into a structure from the Materials Project or the Crystallography Open Database and relaxing it with the learned potential PET-OMat"}, "ground_state": {"method": "r²SCAN", "program": "dft", "energy_above_hull_meV_per_atom": 37, "magnetic_order": "none"}, "notes_on_the_results": {"notes": ["Every transition is moved up by 0.74 eV, which makes the least direct gap 1.69 eV, as in HSE06. The band gap in HSE06 is 1.42 eV, and without phonons nothing is absorbed between the two.", "The transition across r²SCAN's least direct gap, at Γ, is forbidden or nearly so: its Kane energy 2|p|²/m is under 0.01 eV. The first transition at that point whose mean Kane energy is 1 eV or more lies 0.45 eV higher.", "Direct absorption that is under 1 per μm, but can still matter in a thick piece, begins at the least direct gap of 1.69 eV.", "The polarisations' onsets lie close together: their spread, from where one reaches 1 per μm to where all do, is 0.07 eV.", "Up to 9 eV, the mean ε₂, smoothed by 0.1 eV, has peaks of 3.7 at 5.6 eV and 4.4 at 7.8 eV.", "Light of 589 nm lies above the direct gap, so the index there is the real part of a complex one, which we haven't tested and which can change fast with the wavelength. The mean index rises by 0.1672 from 656 to 486 nm, for an Abbe number of 9.4, which doesn't count, since the crystal absorbs at or near those wavelengths.", "Sunlight (AM1.5G) offers 32.3 mA/cm² above the band gap of 1.42 eV, of which a film 500 nm thick on a mirror, with no reflection at its front, absorbs 13.2 by direct transitions. With only the radiative loss of a perfect absorber with that gap, a film's efficiency would be 13.3%.", "The remaining notes are on the crystal's structure and ground state.", "At its size, the gap in r²SCAN is typically 20 to 40% too narrow, by our tests, and can be under half the real one."]}, "run_times": {"this_property": ["HSE06 single point with band energies (14 atoms, 72 k-points, bands at 4 k-points): 12 s on 16 vCPUs (AMD EPYC).", "r²SCAN single point with independent-particle optics (14 atoms, 162 k-points, 121 bands, k·p interpolation between the k-points): 1.9 min on 4 vCPUs (Intel Xeon).", "r²SCAN single point with independent-particle optics (14 atoms, 162 k-points, 1 k-point for the optics, 29 empty bands): 47 s on 4 vCPUs (Intel Xeon).", "Together these used 14 vCPU-minutes."]}}